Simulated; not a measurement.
{"formula": "Mg3Au8", "space_group": "C2/m", "property": "electric field gradients and quadrupole couplings", "method": {"name": "r²SCAN", "program": "dft", "known_error": "These runs use's own PAW data, which differ from the ground state's."}, "notes": ["The gradients are for atoms at rest. Vzz is the tensor's principal value of largest size. A coupling is the size of eQVzz/h, for the isotope's tabulated quadrupole moment Q (Stone, IAEA, INDC(NDS)-0833, 2021). A site's number counts its element's sites in the structure's order.", "Spin–orbit coupling is left out, which can move the gradients at and beside Au. In our tests it moved some heavy elements' by next to nothing, and Bi's in Bi₂Se₃ by over half."], "caution": "Some of these results are doubtful; see the notes after them.", "structure": {"cell": {"a": 9.324, "b": 4.024, "c": 10.472, "beta": 104.32}, "sites": [["Mg", "2a", 0, 0, 0], ["Mg", "4i", 0.0996, 0, 0.6418], ["Au", "4i", 0.1806, 0, 0.2725], ["Au", "4i", 0.2723, 0, 0.91], ["Au", "4i", 0.3699, 0, 0.5451], ["Au", "4i", 0.4558, 0, 0.1811]], "relaxed_in": "r²SCAN", "starting_structure": "a calculated one from the Alexandria database"}, "values": {"sites": {"Mg1": {"Vzz_1e21_V_per_m2": 0.08, "asymmetry": 0.3, "isotope": "25Mg", "quadrupole_coupling_size_MHz": 0.392, "highest_NQR_line_MHz": 0.116}, "Mg2": {"Vzz_1e21_V_per_m2": -0.29, "asymmetry": 0.52, "isotope": "25Mg", "quadrupole_coupling_size_MHz": 1.4, "highest_NQR_line_MHz": 0.401}, "Au1": {"Vzz_1e21_V_per_m2": 5.05, "asymmetry": 0.14, "Vzz_axis": "at 45° to its shortest bond (to Mg)", "isotope": "197Au", "quadrupole_coupling_size_MHz": 66.8, "highest_NQR_line_MHz": 33.5}, "Au2": {"Vzz_1e21_V_per_m2": 5.07, "asymmetry": 0.04, "Vzz_axis": "at 90° to its shortest bond (to Au)", "isotope": "197Au", "quadrupole_coupling_size_MHz": 67.1, "highest_NQR_line_MHz": 33.6}, "Au3": {"Vzz_1e21_V_per_m2": 6.56, "asymmetry": 0.59, "Vzz_axis": "along b", "isotope": "197Au", "quadrupole_coupling_size_MHz": 86.8, "highest_NQR_line_MHz": 45.8}, "Au4": {"Vzz_1e21_V_per_m2": -14.7, "asymmetry": 0.13, "Vzz_axis": "at 89° to its shortest bond (to Mg)", "isotope": "197Au", "quadrupole_coupling_size_MHz": 194, "highest_NQR_line_MHz": 97.5}}}, "ground_state": {"method": "r²SCAN", "program": "dft", "energy_above_hull_meV_per_atom": 3, "magnetic_order": "none"}, "notes_on_the_results": {"notes": ["At Au2, a coarser mesh of k-points changes the gradient by 6%.", "By Löwdin's projections in the DFT code, Au2's d orbitals hold 9.78 electrons, and dxy + dx²−y² − (dxz + dyz)/2 − dz² is −0.01, with z along the axis of Vzz; Au3's d orbitals hold 9.80 electrons, and dxy + dx²−y² − (dxz + dyz)/2 − dz² is −0.01, with z along the axis of Vzz; Au4's d orbitals hold 9.81 electrons, and dxy + dx²−y² − (dxz + dyz)/2 − dz² is +0.02, with z along the axis of Vzz. These counts move charge from anions to cations, so they compare only between sites with like neighbours, and to about 0.03 electron. A positive imbalance makes Vzz more positive, but uneven p orbitals, which aren't counted, often outweigh it.", "The gradient at Au1, Au2, Au3 and Au4 is less sure than the known error says. Those of linear gold(I) were 11 to 38% too small, and those of square-planar gold(III) up to 1.9 mm/s off, most of all where the measured one is near zero.", "At Mg1 and Mg2, a coarser mesh of k-points may change the gradient by up to a quarter, or by 0.04 × 10²¹ V/m² where it is small."]}, "run_times": {"this_property": ["r²SCAN single point with electric field gradients (11 atoms, 1,024 k-points): 30 s on 16 vCPUs (Intel Xeon).", "r²SCAN single point with electric field gradients on a coarser k-mesh as a check (11 atoms, 540 k-points): 42 s on 4 vCPUs (Intel Xeon).", "r²SCAN single point (11 atoms, 540 k-points): 25 s on 16 vCPUs (AMD EPYC).", "Together these used 17 vCPU-minutes."]}}